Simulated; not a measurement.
{"property": "capture of carriers at a defect's level", "host": "monoclinic HfO₂", "formula": "HfO2", "space_group": "P2_1/c", "defect": "C on a site of O next to an interstitial Cu", "symbol": "C_O–Cu_i", "level": "(0/-1)", "lies_on": "site 1 of O's 2 kinds (4 Hf at a mean 2.20 Å in the crystal)", "series": ["Capture at the levels of C_O–Cu_i in monoclinic HfO₂", "Capture at the (0/-1) level of C_O in monoclinic HfO₂, alone and with a neighbouring defect", "Capture at the (0/-1) level of Cu_i in monoclinic HfO₂, alone and with a neighbouring defect"], "method": "Every value is calculated by DFT, and not measured, in our plane-wave PAW DFT code. Each is under its method's name: the screened hybrid HSE06; DD-r²SCAN, which is r²SCAN with a share of 1/ε∞ = 0.22 of unscreened exact exchange; the middle-range hybrid HISS; or plain r²SCAN, whose gap is too narrow. The cell has 144 sites, on r²SCAN's lattice, with one mean-value k-point and smooth cutoffs centred on 510 eV (HSE06 and HISS) and 540 eV (DD-r²SCAN and r²SCAN). Each charge's start came from a search of many sites, shapes and spins in r²SCAN and HSE06, on an earlier build. HSE06 relaxed those starts. To find two states that a downhill path joins, one charge's structure is then given the other charge and relaxed. Each method relaxed both states at those spins, and followed each along the line through the minima, with closed shells kept unpolarised. Lower electronic states were searched for at both minima's structures, and not at the other points. The points take a looser SCF tolerance than the default, which moved a test's energy by under 0.2 meV. Where the carrier leaves its orbital on the defect, the difference of the two curves is extended as a straight line. Levels have Kumagai and Oba's correction (Phys. Rev. B 89, 195205), and count from that method's own band edges. The ions beyond the cell are added, as a second vibration that a point charge displaces, to the relaxation energies, Huang–Rhys factors, light, barriers and cross-sections. Cross-sections follow Alkauskas, Yan and Van de Walle (Phys. Rev. B 90, 075202), on each method's anharmonic curves. All take HSE06's electron–phonon coupling with the bands within 26 meV of the edge, uncorrected for the cell's charge, and a point charge's Sommerfeld factor at HSE06's harmonic mean mass. That analysis is by our own code. There is no spin–orbit coupling, dispersion term, vibrational entropy or narrowing of the gap by vibrations.", "lab_check": {"result": "This kind missed most of the marks that were set before it was compared with measurements. Only its levels passed. The figures are HSE06's, mostly for Si, Ge and GaN, and no gate oxide or silicon nitride was checked.", "levels": "Passed in HSE06 and DD-r²SCAN, and missed in the other two. 55 of 57 were found, and missed by 0.13 eV on average (10% of the gap), and by up to 0.67. DD-r²SCAN's missed by 0.13, HISS's by 0.18 and r²SCAN's by 0.28. Differences within a host missed by 0.14 eV, which is 90% of their mean size, though those over 0.2 eV had the right sign in 93% of pairs. The only three in oxides (Ga₂O₃ and ZnO) were all about 0.4 eV too shallow (34 to 71% of their depth). HSE06's gaps of GaN and AlN are 8% too narrow, and the other hybrids' 5 to 16% too wide. Oxides' gaps may be further off.", "relaxation_energies": "Missed. 20 were too large by 0.17 eV on average (53% of the measured mean), as an offset and not a factor, and the other hybrids' were larger still. In GaN about 0.07 eV of that comes from how the measured ones are defined. Changes within a host were good to 28%, and those over 0.1 eV had the right sign in 96% of pairs. Ten phonon energies were 37% too low, largely as they leave out the ions beyond the cell.", "light": "Missed. All 16 energies were too low, by 0.45 eV on average (17%; DD-r²SCAN's missed by 12% and HISS's by 11%) and by up to 1.3 in ZnO, though changes over 0.2 eV within a host all had the right sign. Ten widths in GaN were within 11% on average, but their order was unreliable.", "cross_sections": "Missed badly. 30 of 44 got a value. The 16 that release under three times their relaxation energy were off by a median factor of 10, and by up to 10⁵. The other 14 were off by a median factor of about 6,000, and by up to 10¹⁰ or more, nearly all too low, as were all 7 at attractive centres.", "barriers": "Missed. The cross-sections' own had a value for only 11, which missed by 0.02 eV on average, or as much as their size. Of the 16 classical barriers on the curves, 8 were under 0.1 eV, and the rest were 0.12 to 2.3 eV. So a high barrier or a small cross-section here doesn't show that the real capture is slow."}, "known_error": "A random sample, of 69 levels of 25 defects, was repeated in HSE06 in a cell about twice as large, at one k-point. In gaps over 2 eV the levels moved by 0.3% of the gap on average, the relaxation energies by 1.5% of their mean and the barriers by 5% of theirs. In narrower gaps those were 1.3%, 7% and 27%, the last mostly in a few cases. Cross-sections typically moved under twofold, but at worst by over 10⁵ (in Ge). By the later, fuller set of those repeats, about one in nine distances between the minima, and one in seven Huang–Rhys factors, moved by 10% or more. Searching 26 crossings in all coordinates changed their barriers by about 20% of their mean, and lowered 5 by over 0.1 eV. In a small cell, VASP's HSE06 repeated 172 sums of the two relaxation energies to 0.3% of their mean in the wider gaps, and to 0.5% in the narrower. In one more it ended in another electronic state, and was 55% higher. A barrier that rests on an extended curve is rough. Searching 61 defects again, with three times the random moves, found a lower state at 7 of their 183 stable charges (4%).", "definitions": "Q is the mass-weighted distance along the straight line from the higher charge's minimum (x = 0) to the lower's (x = 1). A charge's relaxation energy is its energy at the other's structure above its own minimum. Its phonon energy is from the cell's curvature along Q about that minimum, and its Huang–Rhys factor counts the phonons in its relaxation. A barrier on the curves is the least classical energy at which the two states meet, with the carrier at its band's edge. Tunnelling or a crossing off the line can make a real activation energy far lower, and a repulsive centre's field adds to it. Marcus's is (released − λ)²/4λ, for the mean relaxation energy λ, where the two are within twofold. A capture is inverted if it releases more than the final charge's relaxation energy. Light's energies are vertical ones, between the level and that band's edge. They're given where they lie in the gap and both charges keep the carrier on the defect, and don't show that it glows. A width is at half height, for a Gaussian. It takes one vibration along the line for all those in the cell, and so is narrower than they would give wherever soft and stiff ones both take part. A cross-section is for direct capture by many phonons alone, into one final structure, and is the coefficient over √(3kT/m), with the density-of-states mass. It leaves out capture through excited or hydrogen-like states, other vibrations, Auger capture and light, so a real one can be far larger. The carrier is taken to be in its band, though many oxides trap holes by themselves. A host's atom between the sites, with an empty site beside it, has sometimes just swung aside by about 1 Å, with its bonds whole. A small v is a vacancy.", "notes_with_values_in_HSE06_unless_they_name_another_method": ["In this host HSE06 traps a hole with no defect, about 0.11 eV from its band's edge. So a defect binds one only by as much as its level is deeper than that."], "band_gap_eV": {"HSE06": 5.72, "DD-r²SCAN": 6.58, "HISS": 6.58, "r²SCAN": 4.59}, "level_above_valence_band_eV": {"HSE06": 2.89, "DD-r²SCAN": 3.44, "HISS": 3.56, "r²SCAN": 2.23}, "distance_between_the_minima_u½Å": {"HSE06": 2.31, "DD-r²SCAN": 2.35, "HISS": 2.39, "r²SCAN": 2.22}, "longest_move_of_an_atom_Å": {"HSE06": 0.08, "DD-r²SCAN": 0.08, "HISS": 0.08, "r²SCAN": 0.08}, "part_of_each_relaxation_energy_from_ions_beyond_the_cell_eV": 0.28, "states": [{"charge": 0, "net_spin_μB": 1, "structure_in_HSE06": "One Cu lies between the sites, with 1 C at 1.87 Å, 3 O at 1.91 to 2.46 Å and 3 Hf at 2.59 to 2.71 Å. One C lies on a 4-fold site of O, with 1 Cu at 1.87 Å, 4 Hf at 2.20 to 2.32 Å and 6 O at 2.65 to 2.84 Å. Those two atoms are 1.87 Å apart.", "relaxation_energy_eV": {"HSE06": 0.87, "DD-r²SCAN": 0.9, "HISS": 0.95, "r²SCAN": 0.81}, "phonon_energy_meV": {"HSE06": 30, "DD-r²SCAN": 30, "HISS": 31, "r²SCAN": 30}, "Huang_Rhys_factor": {"HSE06": 23.0, "DD-r²SCAN": 24.0, "HISS": 25.0, "r²SCAN": 21.0}}, {"charge": -1, "net_spin_μB": 0, "structure_in_HSE06": "One Cu lies between the sites, with 3 O at 1.90 to 2.44 Å, 1 C at 1.93 Å and 5 Hf at 2.58 to 2.81 Å. One C lies on a 4-fold site of O, with 1 Cu at 1.93 Å, 4 Hf at 2.13 to 2.23 Å and 3 O at 2.66 to 2.74 Å. Those two atoms are 1.93 Å apart.", "relaxation_energy_eV": {"HSE06": 0.88, "DD-r²SCAN": 0.91, "HISS": 0.95, "r²SCAN": 0.81}, "phonon_energy_meV": {"HSE06": 31, "DD-r²SCAN": 31, "HISS": 32, "r²SCAN": 31}, "Huang_Rhys_factor": {"HSE06": 22.0, "DD-r²SCAN": 23.0, "HISS": 24.0, "r²SCAN": 21.0}}], "electron_capture": {"reaction": "C_O–Cu_i(0) + e⁻ → C_O–Cu_i(-1)", "centre": "neutral", "energy_released_eV": {"HSE06": 2.83, "DD-r²SCAN": 3.14, "HISS": 3.02, "r²SCAN": 2.36}, "Marcus's_barrier_eV": {"HSE06": 1.09, "DD-r²SCAN": 1.38, "HISS": 1.13, "r²SCAN": 0.74}, "emitted_light_eV": {"HSE06": 1.95, "DD-r²SCAN": 2.24, "HISS": 2.07, "r²SCAN": 1.55}, "its_width_at_0_K_eV": {"HSE06": 0.48, "DD-r²SCAN": 0.48, "HISS": 0.49, "r²SCAN": 0.47}, "absorbed_light_that_frees_the_carrier_eV": {"HSE06": 3.69, "DD-r²SCAN": 4.05, "HISS": 3.97, "r²SCAN": 3.16}, "doubts_on_the_cross_section": "In HSE06 the capture releases over three times its relaxation energy, where one vibration gives far too little, and other routes usually take over.", "direct_multiphonon_cross_section_at_300_K_cm²": {"HSE06": 1.2e-24, "DD-r²SCAN": "under 1e-24", "HISS": "under 1e-24", "r²SCAN": 8.7e-22}, "in_HSE06": {"coupling_eV_per_u½Å": 0.015, "coupling_taken_at": "C_O–Cu_i(-1)", "Sommerfeld_factor_at_300_K": 1.0, "coefficient_at_300_K_cm³_per_s": 1.1e-17, "cross_section_cm²": {"150 K": "under 1e-24", "450 K": 2.5e-23}}}, "hole_capture": {"reaction": "C_O–Cu_i(-1) + h⁺ → C_O–Cu_i(0)", "centre": "attractive", "energy_released_eV": {"HSE06": 2.89, "DD-r²SCAN": 3.44, "HISS": 3.56, "r²SCAN": 2.23}, "barrier_rests_on_an_extended_curve_in": "HSE06, DD-r²SCAN and HISS", "Marcus's_barrier_eV": {"HSE06": 1.17, "DD-r²SCAN": 1.77, "HISS": 1.79, "r²SCAN": 0.62}, "emitted_light_eV": {"HSE06": 2.02, "DD-r²SCAN": 2.53, "HISS": 2.61, "r²SCAN": 1.42}, "its_width_at_0_K_eV": {"HSE06": 0.48, "DD-r²SCAN": 0.49, "HISS": 0.49, "r²SCAN": 0.46}, "absorbed_light_that_frees_the_carrier_eV": {"HSE06": 3.77, "DD-r²SCAN": 4.34, "HISS": 4.51, "r²SCAN": 3.04}, "doubts_on_the_cross_section": "In HSE06 the capture releases over three times its relaxation energy, where one vibration gives far too little, and other routes usually take over. An attractive centre often captures much faster through its hydrogen-like states.", "direct_multiphonon_cross_section_at_300_K_cm²": {"HSE06": "under 1e-24", "DD-r²SCAN": "under 1e-24", "HISS": "under 1e-24", "r²SCAN": 7.6e-23}, "in_HSE06": {"coupling_eV_per_u½Å": 0.0004, "coupling_taken_at": "C_O–Cu_i(0)", "Sommerfeld_factor_at_300_K": 15.0}}, "agreement_between_methods": {"the_level_lies": {"in the gap's upper half": "HSE06, DD-r²SCAN and HISS", "in the gap's lower half": "r²SCAN"}, "the_lower_barrier_on_the_curves_is": {"the electron's": "HSE06, DD-r²SCAN and HISS", "the hole's": "r²SCAN"}, "the_electron's_capture_is": {"inverted": "HSE06, DD-r²SCAN, HISS and r²SCAN"}, "the_hole's_capture_is": {"inverted": "HSE06, DD-r²SCAN, HISS and r²SCAN"}, "range_of_λ_among_the_hybrids_as_percent_of_its_mean": 8}, "atoms_in_HSE06": {"orbital_that_takes_the_carrier": "By Löwdin's projections at x = 0.5 and one k-point, which can make like atoms differ, it has 47% on C1 (mostly p), 10% on Cu1 (mostly d) and 10% on Hf4 (mostly d), and 1% on the half of the atoms that is furthest from the defect.", "bonds_and_near_distances_that_change_most_Å_from_0_to_-1": ["Hf4–C1 2.324 → 2.207", "Hf2–C1 2.213 → 2.126", "Hf3–C1 2.291 → 2.225", "Hf4–Cu1 2.856 → 2.796", "Hf2–O8 2.092 → 2.147", "Hf4–O9 2.052 → 2.107"], "columns": "atom | place at x = 0, in Å from the defect's middle | move to x = 1, in Å | moments at x = 0 and 1, in μB | Bader charges likewise", "nearest_atoms": ["C1 | -0.73 -0.43 0.39 | -0.05 0.01 -0.04 | 0.47 0.00 | -1.55 -1.88", "Cu1 | 0.73 0.43 -0.39 | 0.00 0.04 -0.05 | 0.13 0.00 | 0.52 0.46", "O1 | 1.51 1.72 -1.56 | 0.03 0.04 -0.03 | 0.01 0.00 | -1.34 -1.34", "O2 | 2.07 -1.01 -0.65 | 0.00 0.00 0.01 | 0.02 0.00 | -1.35 -1.35", "Hf1 | -0.27 1.10 1.90 | -0.01 -0.07 -0.04 | 0.04 0.00 | 2.62 2.60", "Hf2 | -2.39 -1.53 1.36 | 0.04 0.04 -0.06 | 0.04 0.00 | 2.69 2.64", "Hf3 | 0.18 -2.11 -0.88 | -0.02 0.05 0.05 | 0.03 0.00 | 2.67 2.64", "Hf4 | -1.98 0.60 -1.27 | 0.03 -0.02 0.04 | 0.11 0.00 | 2.68 2.62", "O3 | -0.39 -0.58 -2.33 | 0.03 0.01 -0.03 | 0.01 0.00 | -1.41 -1.41", "O4 | 0.95 2.55 1.09 | 0.01 -0.02 -0.01 | 0.00 0.00 | -1.36 -1.37", "O5 | 1.52 -0.05 2.08 | 0.02 -0.01 0.01 | 0.01 0.00 | -1.36 -1.37", "O6 | -3.18 -0.88 -0.53 | -0.07 0.02 -0.01 | 0.03 0.00 | -1.35 -1.36", "O7 | -1.43 2.17 0.18 | 0.00 0.04 -0.02 | 0.01 0.00 | -1.40 -1.40", "Hf5 | 3.28 0.59 -1.32 | -0.01 0.00 0.00 | 0.00 0.00 | 2.73 2.72", "O8 | -4.13 -2.65 1.06 | 0.00 -0.01 -0.01 | 0.00 0.00 | -1.36 -1.36", "O9 | -3.69 1.70 -1.54 | -0.02 0.00 0.01 | 0.01 0.00 | -1.36 -1.36"]}, "curves_in_HSE06": {"columns": "x | Q in u½Å | the cell's energy in eV above its own minimum, of C_O–Cu_i(0) | of C_O–Cu_i(-1). Brackets mark a point that the curve leaves out, as one charge's electrons are changing their state there or before it, and a dash one that wasn't obtained.", "points": ["-2.15 | -4.97 | 2.596 | 5.429", "-1.57 | -3.63 | 1.397 | 3.700", "-1.02 | -2.37 | 0.597 | 2.337", "-0.49 | -1.13 | 0.138 | 1.292", "0.00 | 0.00 | 0.000 | 0.592", "0.25 | 0.58 | 0.036 | 0.336", "0.50 | 1.15 | 0.145 | 0.151", "0.75 | 1.73 | 0.328 | 0.038", "1.00 | 2.31 | 0.586 | 0.000", "1.48 | 3.42 | 1.292 | 0.144", "1.98 | 4.56 | 2.311 | 0.608", "2.47 | 5.71 | (3.557) | 1.409", "2.98 | 6.88 | – | 2.611"]}, "host_crystal": {"primitive_cell_Å": ["5.1136 0.0000 -0.0068", "0.0000 5.1816 0.0000", "-0.8647 0.0000 5.2237"], "supercell_matrix": [[-1, 2, -1], [1, 2, 1], [2, -1, -1]], "nearest_image_Å": 12.4, "means_over_directions_in_r²SCAN": {"optical_permittivity": 4.55, "static_permittivity": 17.6, "mean_longitudinal_optical_phonon_meV": 83}, "masses_of_one_band_and_valley_in_HSE06": {"electron": {"density_of_states": 1.6, "harmonic_mean": 1.3}, "hole": {"density_of_states": 3.1, "harmonic_mean": 2.7}}}, "run_times": ["HSE06 relaxation and search for lower electronic states in our DFT code, 3 runs (145 atoms): 32 to 40 s each on one H100.", "HSE06 in our DFT code: both charges' relaxations, the points of both curves, and the searches for lower electronic states (145 atoms): 247 s on one H100.", "HSE06 relaxation of the perfect supercell, and band edges in the primitive cell, in our DFT code (144 atoms): 19 s on one H200.", "HSE06 electron–phonon couplings with the band edges in our DFT code (145 atoms): 169 s on one H100.", "DD-r²SCAN in our DFT code: both charges' relaxations, the points of both curves, and the searches for lower electronic states (145 atoms): 368 s on one H100.", "DD-r²SCAN relaxation of the perfect supercell, and band edges in the primitive cell, in our DFT code (144 atoms): 17 s on one H200.", "HISS in our DFT code: both charges' relaxations, the points of both curves, and the searches for lower electronic states (145 atoms): 337 s on one H100.", "HISS relaxation of the perfect supercell, and band edges in the primitive cell, in our DFT code (144 atoms): 49 s on one H200.", "r²SCAN in our DFT code: both charges' relaxations, the points of both curves, and the searches for lower electronic states (145 atoms): 1,315 s on 32 vCPUs (AMD EPYC 9755).", "r²SCAN relaxation of the perfect supercell, and band edges in the primitive cell, in our DFT code (144 atoms): 20 s on 32 vCPUs (AMD EPYC)."]}